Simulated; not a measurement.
{"material": "amorphous SiO₂/largely crystalline HfO₂ with an oxide layer of 50% La and 50% Lu", "family": "dipole layers between amorphous silica and largely crystalline hafnia", "design": {"dopant": "La", "codopant": "Lu", "share": 50}, "added_cations_1e14_per_cm2": {"La": 3.63, "Lu": 3.63}, "method": "Learned potentials made this structure. NEP89 quenched the two films, and PET-MAD relaxed them, and then, with every mass set to 25 u, melted the middle of the stack at 5000 K, held it at 3200 K for 4.5 ps, cooled it to 1400 K in 9 ps and then to 100 K, and relaxed it. r²SCAN at 500 eV (PAW, Γ point, dipole correction) then relaxed it for up to 12 steps, towards 0.12 eV/Å. Atoms tagged 0 stayed where the potentials put them, and those tagged 2 moved as one body. The undoped stacks' and crystalline oxides' values were calculated beforehand in the DFT code, with the same PAW files. A threshold shift is the vacuum step of a blank, which is the same stack with a layer of HfO₂, less this stack's.", "check_against_measurements": "This method missed its check: for six elements, differences between mean shifts were 0.32 V off, where 0.25 was allowed and predicting no change gives 0.44. That supports a large change's direction, and not its size. The other quantities are unchecked. No measured shift was compared for Lu.", "limits": "There is no silicon channel, gate metal or fixed charge, and the layer was put at the interface by hand. The potentials have no explicit long-range electrostatics. PET-MAD's energies favour large dipoles more than r²SCAN's do, so it probably exaggerates differences between layers. The slab's free faces can set its gap. The melt's height is fixed by an assumed volume for each oxide, which the added thickness mostly repeats.", "note": "This is one small glass. Its step scatters from glass to glass by 0.6 to 1.2 V, depending on the layer, so only the mean of many is a prediction. A state's shares are as the DFT code divides it among the atoms, and another division would give other shares.", "zero_of_the_shifts": "The blank only adds HfO₂ to HfO₂, which should shift nothing, yet its vacuum step lies 0.26 ± 0.05 V from that of the stack with no layer, for an unknown cause. So the zero of these shifts is unsure by about that much, and those from the blank were mostly more negative than the measured ones.", "threshold_shift_of_all_cells_V": {"mean": -0.413, "standard_error": 0.068, "cells": 128, "mean_from_the_stack_with_no_layer": -0.148}, "r2SCAN": {"vacuum_step_hafnia_less_silica_eV": -1.587, "slab_gap_eV": 3.835, "highest_filled_state_shares": {"O": 0.91, "Si": 0.04, "Hf": 0.0, "Lu": 0.05, "La": 0.0}, "lowest_empty_state_shares": {"O": 0.44, "Si": 0.0, "Hf": 0.49, "Lu": 0.0, "La": 0.07}, "threshold_shift_V": -0.102, "largest_force_left_eV_per_angstrom": 0.064, "dopants": {"La": {"effective_coordination_number": 4.77, "oxygen_bond_angstrom": 2.408, "share_of_its_oxygens_on_Si": 0.35, "share_of_its_oxygens_on_Hf": 0.7}, "Lu": {"effective_coordination_number": 5.11, "oxygen_bond_angstrom": 2.183, "share_of_its_oxygens_on_Si": 0.5, "share_of_its_oxygens_on_Hf": 0.5}}, "Si_O_Si_bridges": 42, "oxygens_on_one_Si": 12, "O_O_bonds": 0}, "structure_from_the_learned_potentials": {"cell_angstrom": [10.5, 10.5, 29.0], "elements": "O O O O O O O O O Si O O Si Si O Si Si Si O O O O O O O Si O O O O O Si O O O O O O O O O O Si Si Si O Si O O O Si O O O Si Si O O Si Si Si O Si O Si Si O O Si O Si Si O Hf O O O O O O O Hf Hf O O O Hf Hf O Hf O O O Hf Hf O Hf O O O Hf O O O O O O Hf O O O O Hf O O Hf O Hf Hf O O O O Hf O Hf O O O O O Hf O Hf Hf O Hf Hf O Hf O Hf O O Lu O O O O O La Lu O O O O La O Lu O O La La Lu", "tags": "10010001001010111010110111011000110111100011001000000010111011111011000022212112122111212112221111111212121121222111112212211211122222122122212211111111111111111111", "positions_angstrom": [[1.564, 1.848, 10.328], [7.977, 2.748, 6.738], [0.426, 9.484, 7.32], [2.725, 9.808, 12.298], [2.584, 2.646, 5.61], [4.185, 0.449, 6.072], [9.515, 9.741, 5.133], [1.672, 5.664, 9.774], [2.039, 4.202, 7.637], [7.746, 1.691, 7.933], [5.658, 10.046, 15.071], [6.371, 1.012, 7.477], [2.353, 0.781, 9.344], [0.568, 9.525, 5.694], [5.513, 4.712, 13.229], [5.314, 5.152, 9.547], [1.825, 5.964, 11.35], [9.56, 9.828, 8.108], [5.888, 9.218, 10.516], [1.297, 8.131, 5.196], [8.477, 6.195, 10.085], [3.966, 0.532, 9.61], [8.597, 4.931, 5.496], [9.309, 8.308, 11.773], [7.476, 2.167, 9.451], [0.388, 1.713, 11.467], [0.085, 3.268, 6.108], [6.99, 7.447, 12.097], [5.676, 6.56, 10.229], [8.351, 9.051, 7.352], [9.152, 0.88, 7.938], [5.559, 10.349, 6.729], [3.781, 2.907, 12.949], [0.608, 5.433, 12.184], [2.138, 6.81, 7.372], [1.673, 9.881, 9.824], [9.637, 9.3, 9.583], [6.963, 2.298, 12.122], [0.029, 0.126, 11.799], [9.245, 4.48, 8.08], [2.243, 1.184, 7.763], [7.773, 6.522, 7.447], [8.432, 6.898, 11.56], [6.249, 8.621, 15.646], [9.147, 3.828, 6.572], [1.614, 5.299, 5.314], [4.362, 4.273, 12.207], [8.038, 7.598, 5.111], [1.598, 0.23, 5.361], [6.657, 4.666, 8.707], [1.607, 3.85, 6.118], [4.051, 5.562, 8.63], [10.165, 6.702, 6.476], [6.602, 9.758, 5.59], [7.927, 1.826, 10.97], [1.216, 6.734, 6.037], [1.665, 7.615, 11.498], [4.505, 7.807, 12.405], [4.702, 9.567, 9.468], [2.69, 1.112, 6.193], [5.598, 7.779, 11.282], [5.378, 7.479, 14.935], [9.348, 9.774, 11.072], [3.631, 8.429, 9.959], [2.443, 8.963, 10.972], [8.066, 5.465, 8.628], [4.927, 4.041, 10.674], [8.047, 0.189, 11.143], [8.619, 6.443, 6.075], [5.19, 9.317, 7.961], [2.451, 5.576, 8.385], [8.099, 9.102, 5.741], [5.654, 3.948, 22.072], [4.185, 7.449, 23.459], [2.889, 2.202, 23.834], [2.264, 8.514, 15.229], [5.331, 9.198, 23.885], [6.859, 5.525, 20.255], [5.864, 2.784, 16.456], [8.184, 3.95, 21.882], [4.492, 0.956, 18.956], [6.771, 5.698, 22.363], [1.52, 2.202, 22.359], [4.636, 3.846, 19.07], [9.439, 5.889, 19.471], [6.014, 8.423, 17.303], [1.521, 9.2, 22.357], [0.338, 2.34, 17.735], [0.082, 2.198, 23.886], [2.693, 0.29, 19.697], [9.782, 3.764, 16.851], [2.89, 9.203, 23.832], [2.888, 5.704, 23.833], [4.184, 0.448, 23.462], [8.445, 4.239, 19.868], [7.355, 3.868, 18.245], [2.214, 2.467, 14.209], [10.486, 6.271, 15.103], [9.633, 2.507, 19.573], [1.761, 4.238, 14.866], [5.671, 9.73, 18.771], [2.934, 7.45, 21.875], [9.192, 9.286, 19.564], [5.329, 5.698, 23.885], [1.807, 0.424, 17.946], [8.139, 5.701, 23.838], [3.516, 6.216, 18.336], [5.865, 2.418, 18.421], [0.404, 3.951, 22.073], [6.737, 9.364, 20.261], [0.405, 7.451, 22.072], [0.083, 9.2, 23.885], [9.435, 7.45, 23.465], [7.059, 0.594, 18.077], [7.024, 2.16, 20.202], [2.798, 4.012, 19.706], [6.939, 5.476, 16.207], [1.67, 10.348, 16.002], [4.183, 3.948, 23.463], [8.185, 0.45, 21.88], [0.986, 7.481, 18.475], [8.141, 2.202, 23.84], [8.186, 7.449, 21.88], [7.868, 3.629, 16.186], [1.769, 5.68, 20.318], [6.772, 2.2, 22.365], [3.865, 9.017, 19.357], [8.817, 6.105, 12.892], [9.615, 0.724, 17.815], [2.934, 0.45, 21.876], [5.656, 0.45, 22.073], [9.437, 0.449, 23.463], [0.406, 0.45, 22.068], [1.52, 5.702, 22.359], [2.647, 7.424, 19.62], [5.331, 2.199, 23.889], [6.772, 9.2, 22.362], [8.514, 0.7, 19.609], [5.658, 7.449, 22.071], [9.434, 3.949, 23.466], [8.14, 9.202, 23.837], [10.095, 7.677, 19.953], [2.932, 3.95, 21.878], [0.082, 5.7, 23.887], [3.921, 9.059, 13.96], [1.469, 9.143, 20.308], [10.417, 9.851, 15.23], [3.187, 5.377, 11.978], [1.773, 3.79, 18.04], [1.994, 2.174, 20.179], [5.902, 5.942, 18.151], [8.592, 10.456, 16.14], [0.765, 2.453, 12.866], [3.082, 0.672, 14.805], [7.838, 8.555, 15.391], [1.003, 1.806, 15.838], [5.995, 1.96, 14.103], [7.979, 1.706, 15.305], [6.882, 6.004, 14.108], [8.132, 4.137, 14.313], [9.481, 2.394, 11.041], [0.258, 8.018, 13.813], [1.458, 5.738, 16.688], [10.176, 4.567, 13.798]]}, "structure_after_r2SCAN": {"cell_angstrom": [10.5, 10.5, 29.0], "elements": "O O O O O O O O O Si O O Si Si O Si Si Si O O O O O O O Si O O O O O Si O O O O O O O O O O Si Si Si O Si O O O Si O O O Si Si O O Si Si Si O Si O Si Si O O Si O Si Si O Hf O O O O O O O Hf Hf O O O Hf Hf O Hf O O O Hf Hf O Hf O O O Hf O O O O O O Hf O O O O Hf O O Hf O Hf Hf O O O O Hf O Hf O O O O O Hf O Hf Hf O Hf Hf O Hf O Hf O O Lu O O O O O La Lu O O O O La O Lu O O La La Lu", "tags": "10010001001010111010110111011000110111100011001000000010111011111011000022212112122111212112221111111212121121222111112212211211122222122122212211111111111111111111", "positions_angstrom": [[1.608, 1.854, 10.304], [7.977, 2.748, 6.738], [0.426, 9.484, 7.32], [2.889, 9.844, 12.284], [2.584, 2.646, 5.61], [4.185, 0.449, 6.072], [9.515, 9.741, 5.133], [1.702, 5.688, 9.791], [2.039, 4.202, 7.637], [7.746, 1.691, 7.933], [5.913, 9.976, 15.016], [6.371, 1.012, 7.477], [2.397, 0.776, 9.337], [0.568, 9.525, 5.694], [5.579, 4.665, 13.225], [5.324, 5.157, 9.53], [1.933, 5.997, 11.357], [9.56, 9.828, 8.108], [5.946, 9.22, 10.504], [1.297, 8.131, 5.196], [8.533, 6.189, 10.061], [4.011, 0.542, 9.606], [8.597, 4.931, 5.496], [9.388, 8.291, 11.768], [7.492, 2.151, 9.457], [0.442, 1.697, 11.44], [0.085, 3.268, 6.108], [7.07, 7.409, 12.061], [5.723, 6.57, 10.179], [8.351, 9.051, 7.352], [9.152, 0.88, 7.938], [5.559, 10.349, 6.729], [3.893, 2.832, 12.877], [0.732, 5.499, 12.231], [2.138, 6.81, 7.372], [1.727, 9.878, 9.839], [9.672, 9.297, 9.579], [7.02, 2.29, 12.107], [0.104, 0.112, 11.79], [9.245, 4.48, 8.08], [2.243, 1.184, 7.763], [7.773, 6.522, 7.447], [8.519, 6.88, 11.537], [6.541, 8.542, 15.522], [9.147, 3.828, 6.572], [1.614, 5.299, 5.314], [4.444, 4.228, 12.184], [8.038, 7.598, 5.111], [1.598, 0.23, 5.361], [6.657, 4.666, 8.707], [1.607, 3.85, 6.118], [4.051, 5.562, 8.63], [10.165, 6.702, 6.476], [6.602, 9.758, 5.59], [7.982, 1.805, 10.961], [1.216, 6.734, 6.037], [1.774, 7.642, 11.533], [4.582, 7.768, 12.362], [4.742, 9.574, 9.472], [2.69, 1.112, 6.193], [5.684, 7.764, 11.251], [5.609, 7.42, 14.866], [9.418, 9.76, 11.076], [3.678, 8.432, 9.942], [2.533, 8.987, 10.985], [8.066, 5.465, 8.628], [4.99, 4.029, 10.65], [8.114, 0.171, 11.16], [8.619, 6.443, 6.075], [5.19, 9.317, 7.961], [2.451, 5.576, 8.385], [8.099, 9.102, 5.741], [6.127, 3.87, 21.982], [4.658, 7.37, 23.369], [3.362, 2.124, 23.744], [2.457, 8.413, 15.193], [5.804, 9.12, 23.795], [7.317, 5.453, 20.172], [6.149, 2.718, 16.423], [8.657, 3.872, 21.792], [4.888, 0.852, 18.874], [7.244, 5.62, 22.273], [1.993, 2.123, 22.269], [5.017, 3.753, 19.047], [9.898, 5.763, 19.372], [6.434, 8.354, 17.192], [1.994, 9.122, 22.267], [0.649, 2.244, 17.656], [0.555, 2.12, 23.796], [3.097, 0.212, 19.603], [10.072, 3.64, 16.751], [3.363, 9.125, 23.742], [3.361, 5.626, 23.743], [4.657, 0.37, 23.372], [8.855, 4.14, 19.762], [7.72, 3.78, 18.166], [2.358, 2.342, 14.133], [10.642, 6.136, 15.093], [10.02, 2.389, 19.486], [1.964, 4.107, 14.798], [6.068, 9.645, 18.667], [3.408, 7.372, 21.785], [9.63, 9.17, 19.501], [5.802, 5.62, 23.795], [2.167, 0.373, 17.884], [8.612, 5.623, 23.748], [3.885, 6.067, 18.255], [6.229, 2.335, 18.38], [0.877, 3.873, 21.983], [7.18, 9.358, 20.15], [0.878, 7.372, 21.982], [0.556, 9.122, 23.795], [9.908, 7.372, 23.375], [7.427, 0.526, 17.973], [7.44, 2.08, 20.121], [3.163, 3.944, 19.594], [7.224, 5.389, 16.142], [1.897, 10.238, 15.97], [4.656, 3.869, 23.373], [8.658, 0.372, 21.79], [1.393, 7.408, 18.37], [8.614, 2.124, 23.75], [8.659, 7.371, 21.79], [8.144, 3.52, 16.097], [2.168, 5.62, 20.236], [7.245, 2.122, 22.275], [4.283, 8.915, 19.249], [8.921, 6.057, 12.843], [9.96, 0.59, 17.72], [3.407, 0.372, 21.786], [6.129, 0.372, 21.982], [9.91, 0.37, 23.373], [0.879, 0.372, 21.978], [1.993, 5.623, 22.269], [3.054, 7.336, 19.493], [5.804, 2.121, 23.799], [7.245, 9.121, 22.272], [8.889, 0.566, 19.518], [6.131, 7.371, 21.981], [9.907, 3.871, 23.376], [8.613, 9.124, 23.747], [10.522, 7.564, 19.889], [3.405, 3.872, 21.788], [0.555, 5.622, 23.797], [4.093, 9.015, 13.945], [1.902, 9.053, 20.22], [10.638, 9.769, 15.193], [3.279, 5.351, 11.963], [2.102, 3.676, 17.956], [2.424, 2.094, 20.112], [6.275, 5.848, 18.088], [8.811, 10.389, 16.075], [0.857, 2.43, 12.83], [3.317, 0.582, 14.776], [8.118, 8.486, 15.175], [1.21, 1.672, 15.755], [6.12, 1.871, 14.093], [8.207, 1.622, 15.216], [7.032, 5.89, 14.042], [8.295, 4.041, 14.221], [9.535, 2.375, 11.019], [0.296, 7.92, 13.821], [1.698, 5.627, 16.606], [10.35, 4.464, 13.75]]}, "run_times": ["melt and quench of 2 cells with the learned potential PET-MAD, 64 runs (164 atoms): 2,017 to 5,329 s each on 4 vCPUs (AMD EPYC, Intel Xeon).", "r²SCAN relaxation, 128 runs (164 atoms): 129 to 757 s each on 16 vCPUs (AMD EPYC, Intel Xeon).", "HSE06 single point, 4 runs (164 atoms): 446 to 732 s each on 16 vCPUs (AMD EPYC, Intel Xeon)."]}